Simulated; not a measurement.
{"formula": "La4Ni3Pt", "space_group": "Pmm2", "property": "relaxed structure and formation energy", "method": {"name": "r²SCAN", "program": "dft", "known_error": "On alloys and other crystals with few anions or none in our tests, it missed measured formation enthalpies by 0.05 eV per atom and volumes by 1.5% on average. Its competing phases and elements may have used any of our builds. Put on one zero, their energies agreed within 0.13 meV per atom in nine of ten, but about one magnetic run in fifty ended in another state."}, "notes": ["A learned potential took the relaxation's first steps, and DFT finished it. No distortion of lower symmetry was looked for, except any that an order of spins or orbitals brings, so the crystal may be unstable against one.", "The values with spin–orbit coupling rest on a further run, with no atom moved. All the others leave it out.", "The hull is built from a list of measured and predicted phases of these elements, in the same method. Most of those were relaxed by a learned potential and then loosely by DFT, which in a few left the potential's cell as it was.", "In our tests the cohesive energies of 22 transition metals missed by 0.4 eV per atom on average, and a compound carries its elements' errors in proportion.", "The states at the Fermi level are averaged over about 0.1 eV.", "A label such as La1 counts that element's sites, in the structure's order.", "The formation energy is relative to double hcp La, ferromagnetic fcc Ni and fcc Pt.", "Our list of phases has no other structure of this formula, so none was compared."], "values": {"formation_energy_eV_per_atom": -0.51, "energy_above_hull_meV_per_atom": 7, "cohesive_energy_eV_per_atom": 4.93, "band_gap_eV": 0.0, "states_at_fermi_level_per_eV_per_atom": 0.76, "unenhanced_sommerfeld_coefficient_mJ_per_K2_per_mol_of_atoms": 1.8, "density_g_per_cm3": 8.21, "volume_Å3_per_atom": 23.43, "magnetic_order": "none", "formation_energy_with_spin_orbit_eV_per_atom": -0.504, "band_gap_with_spin_orbit_eV": 0.0, "states_at_fermi_level_with_spin_orbit_per_eV_per_atom": 0.75, "dimensions_of_bonding": 3, "is_polar": true, "nearest_neighbours_Å": {"Ni–Ni": 2.7, "Ni–Pt": 2.87, "La–Ni": 2.92, "La–Pt": 3.01}, "neighbours": {"La1": "4 Pt at 3.01 Å, 3 Ni (2 at 3.11 and 1 at 3.19 Å) and 8 La (2 at 3.73 and 6 at 3.91 Å)", "La2": "5 Ni (4 at 3.01 and 1 at 3.09 Å), 2 Pt at 3.11 Å and 8 La (2 at 3.73, 4 at 3.82 and 2 at 3.91 Å)", "La3": "7 Ni (2 at 2.95, 1 at 3.01 and 4 at 3.03 Å) and 8 La (2 at 3.60, 4 at 3.82 and 2 at 3.91 Å)", "La4": "6 Ni (2 at 2.92 and 4 at 3.02 Å), 1 Pt at 3.15 Å and 8 La (2 at 3.60 and 6 at 3.91 Å)", "Ni1 and Ni2": "2 Ni at 2.70 Å and 7 La at 2.92 to 3.19 Å", "Ni3": "2 Pt at 2.87 Å and 7 La (5 at 3.01 and 2 at 3.11 Å)", "Pt": "2 Ni at 2.87 Å and 7 La (4 at 3.01, 2 at 3.11 and 1 at 3.15 Å)"}, "shortest_distances_of_other_pairs_Å": {"Pt–Pt": 3.91}, "lowest_mixture_of_other_formulas": [{"formula": "LaNi", "space_group": "Cmcm", "share_of_atoms": 0.602, "formation_energy_eV_per_atom": -0.264, "structure_is_from": "the Materials Project"}, {"formula": "La4Pt3", "space_group": "R-3c", "share_of_atoms": 0.292, "formation_energy_eV_per_atom": -1.126, "structure_is_from": "Alexandria"}, {"formula": "La7Ni16", "space_group": "I-42m", "share_of_atoms": 0.106, "formation_energy_eV_per_atom": -0.278, "structure_is_from": "the Materials Project"}], "energy_above_that_mixture_meV_per_atom": 7}, "structure": {"cell": {"a": 3.908, "b": 4.429, "c": 10.83}, "sites": [["La", "1a", 0, 0, 0], ["La", "1b", 0, 0.5, 0.2777], ["La", "1c", 0.5, 0, 0.5012], ["La", "1d", 0.5, 0.5, 0.7637], ["Ni", "1a", 0, 0, 0.7057], ["Ni", "1b", 0, 0.5, 0.5628], ["Ni", "1c", 0.5, 0, 0.2232], ["Pt", "1d", 0.5, 0.5, 0.0548]], "relaxed_in": "r²SCAN", "before_relaxation": {"source": "a calculated one from the Alexandria database", "space_group": "Pmm2", "cell": {"a": 3.926, "b": 4.444, "c": 10.892}, "sites": [["La", "1a", 0, 0, 0], ["La", "1b", 0, 0.5, 0.2763], ["La", "1c", 0.5, 0, 0.5008], ["La", "1d", 0.5, 0.5, 0.7649], ["Ni", "1a", 0, 0, 0.7063], ["Ni", "1b", 0, 0.5, 0.5618], ["Ni", "1c", 0.5, 0, 0.2224], ["Pt", "1d", 0.5, 0.5, 0.0541]]}}, "notes_on_the_results": {"notes": ["The relaxed crystal is itself among the listed phases, one from Alexandria.", "No lower state came from starting with parallel or opposed spins."]}, "run_times": {"relaxation_and_ground_state": ["The learned potential PET-OMat, first guess at the structure, which DFT may not use (8 atoms): 11 s on 4 vCPUs (AMD EPYC).", "r²SCAN single point, 11 runs (8 atoms): from 12 s (168 k-points, light settings) to 34 s (168 k-points, spin-polarised, light settings) on 4 vCPUs (AMD EPYC), summing to 5.2 min.", "r²SCAN relaxation (8 atoms, 210 k-points, 7 steps): 22 s on 16 vCPUs (Intel Xeon).", "r²SCAN single point with band energies (8 atoms, 240 k-points, bands at 224 k-points): 18 s on 16 vCPUs (AMD EPYC).", "r²SCAN single point with density of states (8 atoms, 120 k-points, 960-point k-mesh for the density of states): 17 s on 16 vCPUs (AMD EPYC).", "r²SCAN+SOC single point with density of states (8 atoms, 120 k-points, 960-point k-mesh for the density of states): 49 s on 16 vCPUs (AMD EPYC).", "Together these used 50 vCPU-minutes."]}}